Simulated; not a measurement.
{"formula": "Sc4GeS2", "space_group": "Cmcm", "property": "surface energy and work function", "of": {"face": "(1 0 0)", "termination": "Sc4GeS2, with Sc4GeS2 at 1.87 Å beneath it as cut"}, "method": {"name": "r²SCAN on a slab", "program": "dft", "known_error": "In our r²SCAN tests, work functions were 0.2 eV too low on average and up to 0.7 (37 faces of 16 crystals), and five elements' mean surface energies within 21% of measurement; compounds' are untested."}, "notes": ["The surface stress is rough: in our test on one face of a metal, it went from 0.8 to 1.9 N/m with the mesh and the thickness.", "The slab is bare and stoichiometric. A learned potential (PET-OMat) chose its cut and starting positions, from which r²SCAN relaxed it. A reconstruction may have been missed, and no other thickness was tried."], "structure": {"cell": {"a": 3.733, "b": 11.962, "c": 12.177}, "sites": [["Sc", "4a", 0, 0, 0], ["Sc", "4c", 0, 0.4458, 0.25], ["Sc", "8f", 0, 0.2715, 0.6231], ["Ge", "4c", 0, 0.1085, 0.25], ["S", "8f", 0, 0.3647, 0.0605]], "relaxed_in": "r²SCAN", "starting_structure": "a calculated one from the Alexandria database", "slab": {"atoms": 84, "thickness_A": 11.2, "surface_cell": {"a": 11.96, "b": 12.18, "gamma": 90.0}}}, "values": {"surface_energy_J_per_m2": 1.54, "work_function_eV": 3.38, "tensile_surface_stress_averaged_over_directions_N_per_m": -0.1, "outer_atoms_move_out_from_slab_middle_A": {"Sc": -0.23, "Ge": 0.04, "S": 0.04}}, "ground_state": {"method": "r²SCAN", "program": "dft", "energy_above_hull_meV_per_atom": 27, "magnetic_order": "none"}, "notes_on_the_results": {"notes": ["The cut breaks 19.2 Sc–Sc (3.55 to 3.63 Å), 11.0 Sc–S (2.58 to 2.59 Å) and 8.2 Sc–Ge (2.70 to 2.82 Å) bonds per nm², for the two new faces together."]}, "run_times": {"this_property": ["The learned potential PET-OMat, first guess at the structure, which DFT may not use (14 atoms): 7 s on 4 vCPUs (Intel Xeon).", "The learned potential PET-OMat, screening and relaxations of candidate slabs, 3 runs (at most 112 atoms): from 32 s (1 face) to 4.2 min (14 faces) on 16 vCPUs (Intel Xeon), summing to 5.7 min.", "r²SCAN relaxation in a fixed cell (56 atoms, 15 k-points, cell with vacuum, 5 steps): 62 s on 16 vCPUs (AMD EPYC).", "r²SCAN single point, 2 runs: 81 s (14 atoms, 840 k-points) and 2.9 min (56 atoms, 35 k-points, cell with vacuum) on 4 vCPUs (Intel Xeon 6975P-C).", "r²SCAN relaxation in a fixed cell, 2 runs (cell with vacuum): 65 s (84 atoms, 12 k-points, 6 steps) and 78 s (28 atoms, 40 k-points, 5 steps) on 16 vCPUs (Intel Xeon).", "r²SCAN relaxation in a fixed cell (14 atoms, 60 k-points, cell with vacuum, 6 steps): 2.2 min on 4 vCPUs (Intel Xeon Platinum 8488C).", "r²SCAN single point, 4 runs: from 48 s (28 atoms, 450 k-points) to 95 s (14 atoms, 875 k-points) on 16 vCPUs (Intel Xeon), summing to 4.8 min.", "r²SCAN single point, 2 runs (14 atoms): 2.4 min (810 k-points) and 6.4 min (135 k-points, cell with vacuum) on 4 vCPUs.", "Together these used 4.7 vCPU-hours.", "These runs were for 4 cuts of its faces together."]}}